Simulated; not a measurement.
{"formula": "BaPd4SnP2", "space_group": "P4/mmm", "property": "orbital make-up of the electronic states", "method": {"name": "r²SCAN, with Löwdin's projections of the states", "program": "our DFT code", "known_error": "In our tests on 61 crystals, our DFT code and VASP agreed within 0.05 eV on a centre and 1 point on a share nine times in ten, but another choice of orbitals often changes a share by 10 to 60% of itself, and typically moves a centre by 0.1 eV, or by 0.3 for an early metal's d and 0.7 for a metal's p."}, "notes": ["Our DFT code projects the states on free atoms' orbitals, made orthogonal by Löwdin's method, and our own script averages over energy, so counts and shares are approximate.", "A shell's centre is the mean energy of the middle 80% of its filled states, over all its element's atoms, and its marks are the means around their 10% and 90% points. Its count includes its share of the bonds, so a formally empty shell has one too.", "Energies are from the Fermi level, and states are counted down to −12 eV, or −17 for Ba 5p, Sn 5s, Sn 5p and P 3p. A shell may have gaps between its marks, so its centre is a mean and needn't be a level. Weight in a distant band can pull a mark far out, and the centre too.", "Densities of states are of both spins, and are converged to about 5%, except beside narrow peaks and in dips. Those at the Fermi level are averaged over about 0.1 eV, so beside a steep edge they take in its tail.", "The rest of the states lies in shells that aren't named, such as most elements' outer s, or in no orbital, as between the atoms. Most metals' empty p shells aren't projected on, so their neighbours' counts and shares take in part of that weight.", "The empty d shell of Ba is projected on for the shares, and not for the counts.", "The d shell of Ba is wide enough to take in part of the neighbours' states, so its weight at the Fermi level can be too high.", "These states are calculated without spin–orbit coupling, which would split Ba 5p and Sn 5p."], "structure": {"cell": {"a": 4.108, "c": 9.715}, "sites": [["Ba", "1a", 0, 0, 0], ["Pd", "4i", 0, 0.5, 0.3147], ["Sn", "1b", 0, 0, 0.5], ["P", "2h", 0.5, 0.5, 0.1941]], "relaxed_in": "r²SCAN", "starting_structure": "a calculated one from the Alexandria database"}, "values": {"filled_shells": {"Ba 5p": {"electrons_per_atom": 6.0, "centre_eV": -13.86, "lower_mark_eV": -14.2, "upper_mark_eV": -13.1}, "Pd 4d": {"electrons_per_atom": 9.3, "centre_eV": -3.62, "lower_mark_eV": -5.5, "upper_mark_eV": -1.9}, "Sn 5s": {"electrons_per_atom": 1.5, "centre_eV": -7.69, "lower_mark_eV": -9.0, "upper_mark_eV": -1.2}, "Sn 5p": {"electrons_per_atom": 2.5, "centre_eV": -3.76, "lower_mark_eV": -5.6, "upper_mark_eV": -1.0}, "P 3p": {"electrons_per_atom": 3.9, "centre_eV": -3.58, "lower_mark_eV": -5.8, "upper_mark_eV": -0.5}}, "states_at_the_fermi_level_per_eV_per_atom": 0.59, "mean_states_per_eV_per_atom_in_ranges_from_the_fermi_level": {"−1.5 to 0 eV": 0.5, "−0.3 to 0 eV": 0.57, "0 to 0.3 eV": 0.55, "0 to 1.5 eV": 0.46}, "shares_at_the_fermi_level_percent": {"Pd 4d": 41, "P 3p": 30, "Sn 5p": 11, "Ba 5d": 7, "Sn 5s": 2, "the rest": 9}, "states_at_the_fermi_level_per_eV_per_atom_of_its_element": {"Ba 5d": 0.33, "Pd 4d": 0.48, "Sn 5s": 0.11, "Sn 5p": 0.51, "P 3p": 0.71}}, "ground_state": {"method": "r²SCAN", "program": "our DFT code", "energy_above_hull_meV_per_atom": 58, "magnetic_order": "none"}, "notes_on_the_results": {"notes": ["Within 1.5 eV of the Fermi level the density of states, per eV and atom and averaged over about 0.1 eV, is highest (0.60) at −0.05 eV. Within 1.5 eV of the Fermi level it is lowest (0.29) at the upper end of that range."]}, "run_times": {"this_property": ["Our DFT code, r²SCAN single point with density of states, 2 runs (8 atoms, 324 k-points, 1,792-point k-mesh for the density of states): 14 to 15 s each on 16 vCPUs (AMD EPYC).", "Of these, the runs added for the analysis of the shells (methods run: r²SCAN) used 4.0 vCPU-minutes.", "Of these, the runs added for the analysis of the Fermi level (methods run: r²SCAN) used 3.7 vCPU-minutes.", "A calculation may also rest on runs that weren't added for it."]}}